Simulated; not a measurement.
{"formula": "C6H4AgNO2", "space_group": "P2_1/c", "property": "spin–orbit splittings at the band edges", "method": {"name": "r²SCAN with spin–orbit coupling", "program": "dft", "known_error": "In our tests on 11 semiconductors with no atom heavier than tellurium, r²SCAN's split-off energies were typically 5% under the measured ones (in Carrier and Wei, arXiv:cond-mat/0403409), while its gaps are usually too narrow, and its spin splittings have had only one test against measurement (Sakano et al., arXiv:1205.3005)."}, "notes": ["The bands, and so the gap, were made self-consistent with spin–orbit coupling, with no atom moved.", "The crystal has an inversion, which with time reversal keeps every level twofold, so no band's spins are split.", "Coordinates of k are in the reciprocal axes of the conventional cell.", "The remaining notes are on the crystal's structure and ground state.", "r²SCAN+rVV10 puts Cu's and Ag's filled d levels too high, so such a compound's gap is typically 0.6 to 1.1 eV too narrow, and can close."], "values": {"r²SCAN_gap_without_the_coupling_eV": 2.44, "r²SCAN_gap_with_the_coupling_eV": 2.41, "valence_top_at": "zone-boundary point k = (0.5, 0, 0)", "conduction_bottom_at": "zone-boundary point k = (0.5, 0, 0)", "valence_spin_splitting_meV": 0, "valence_spin_splitting_coefficient_α_eV_Å": 0, "conduction_spin_splitting_meV": 0, "conduction_spin_splitting_coefficient_α_eV_Å": 0}, "structure": {"cell": {"a": 3.553, "b": 10.908, "c": 14.202, "beta": 91.43}, "sites": [["Ag", "4e", 0.1522, 0.016, 0.4007], ["C", "4e", 0.1415, 0.5263, 0.3104], ["C", "4e", 0.2732, 0.6977, 0.2219], ["C", "4e", 0.2815, 0.5809, 0.3919], ["C", "4e", 0.4204, 0.2373, 0.5255], ["C", "4e", 0.4118, 0.7412, 0.8008], ["C", "4e", 0.4182, 0.7001, 0.3878], ["O", "4e", 0.2775, 0.2002, 0.9616], ["O", "4e", 0.4367, 0.1195, 0.5264], ["N", "4e", 0.1367, 0.5829, 0.2264], ["H", "4e", 0.0304, 0.0662, 0.8126], ["H", "4e", 0.2691, 0.7402, 0.1529], ["H", "4e", 0.2786, 0.5306, 0.4574], ["H", "4e", 0.4793, 0.1488, 0.7057]], "relaxed_in": "r²SCAN+rVV10", "starting_structure": "a measured one from the Crystallography Open Database"}, "ground_state": {"method": "r²SCAN+rVV10", "program": "dft", "energy_above_hull_meV_per_atom": 268, "magnetic_order": "none"}, "notes_on_the_results": {"notes": ["Without the coupling, neither edge is a threefold level that lies clear of the other bands, so no split-off energy is given."]}, "run_times": {"this_property": ["r²SCAN single point, 2 runs (56 atoms): 12 s (20 k-points) and 19 s (72 k-points) on 16 vCPUs (AMD EPYC).", "r²SCAN single point with band energies, 2 runs (56 atoms, 20 k-points): 18 s (bands at 17 k-points) and 22 s (bands at 63 k-points) on 16 vCPUs (AMD EPYC).", "r²SCAN+SOC single point with band energies (56 atoms, 20 k-points, with a search for the band edges over many further k-points): 24 s on 16 vCPUs (AMD EPYC).", "Together these used 25 vCPU-minutes."]}}